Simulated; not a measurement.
{"formula": "Mo2FeCo3", "space_group": "P6_3/mmc", "property": "plasma frequency and Fermi velocity", "method": {"name": "r²SCAN", "program": "The DFT code and BoltzTraP2 26.3.1", "known_error": "In our tests on 28 metals, its plasma frequencies missed the measured ones by 13% in the median and were mostly too high, most of all in the magnets Fe and FeSn, at 1.7 and 2.6 times the measured."}, "notes": ["BoltzTraP2 interpolated the bands from 675 irreducible k-points. The sums over the Fermi surface are at 300 K, without spin–orbit coupling. The plasma frequency is Drude's, unscreened. All electrons are taken to have one mean free path λ, which isn't calculated. Correlations that make electrons heavier are left out.", "These are the figures of the magnetic order that is given, and can change much with that order.", "The remaining notes are on the crystal's structure and ground state.", "r²SCAN puts the magnetic metals Cr, Fe and Co too low in energy beside many of their compounds, so one that has been made can seem unstable, most of all where that element is among its competing phases.", "r²SCAN can give a metal moments that are too large, or that the real one lacks, and can choose the wrong order."], "structure": {"cell": {"a": 4.764, "c": 7.593}, "sites": [["Mo", "4f", "1/3", "2/3", 0.0561], ["Fe", "2a", 0, 0, 0], ["Co", "6h", 0.8292, 0.6584, 0.25]], "relaxed_in": "r²SCAN", "starting_structure": "a calculated one from the Alexandria database"}, "values": {"plasma_frequency_eV": 2.99, "rms_fermi_velocity_1e5_m_per_s": 1.98, "resistivity_times_mean_free_path_1e-16_ohm_m2": 12.4, "lowest_plasma_frequency_eV": 2.97, "highest_plasma_frequency_eV": 2.99, "resistivity_times_mean_free_path_along_best_axis_1e-16_ohm_m2": 11.8, "resistivity_times_mean_free_path_along_worst_axis_1e-16_ohm_m2": 12.8, "spin_polarisation_of_current_percent": 28}, "ground_state": {"method": "r²SCAN", "program": "dft", "energy_above_hull_meV_per_atom": 147, "magnetic_order": "ferromagnetic"}, "notes_on_the_results": {"notes": ["The plasma frequency is 2.99 eV in the ab plane and 2.97 along c, with a root mean square of 2.99.", "The resistivity times λ is 12.8 × 10⁻¹⁶ Ω m² in the ab plane and 11.8 along c, with a harmonic mean of 12.4.", "The mean plasma frequency is 2.39 eV for the majority spin and 1.79 eV for the minority spin, which add in squares. In these sums the two spins have 0.32 and 0.75 states per eV and atom, with root-mean-square velocities of 2.89 and 1.42 × 10⁵ m/s. With one relaxation time, the current's spin polarisation is 28%, in favour of the majority spin."]}, "run_times": {"this_property": ["r²SCAN single point with band energies, 8 runs (12 atoms, 847 k-points, spin-polarised): from 10 s (bands at 56 k-points) to 55 s (bands at 320 k-points) on 16 vCPUs, summing to 5.0 min.", "BoltzTraP2, band interpolation and Boltzmann transport, 4 runs (12 atoms, 21 bands): from 8 s (56 irreducible k-points) to 15 s (675 irreducible k-points) on 4 vCPUs (AMD EPYC), summing to 41 s.", "Together these used 83 vCPU-minutes."]}}